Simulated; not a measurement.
{"material": "Zn₀.₇₅Mg₀.₂₅S₀.₁₂₅Se₀.₈₇₅/Ge on Ge(110)", "family": "junctions between semiconductors of different families", "design": {"substrate": "Ge", "face": "110", "first": "Zn0.75Mg0.25S0.125Se0.875", "second": "Ge"}, "junction": "Zn₀.₇₅Mg₀.₂₅S₀.₁₂₅Se₀.₈₇₅/Ge on Ge(110)", "substrate": "Ge", "face": "110", "method": "VASP. Each layer is strained to the substrate's lattice and relaxed in r²SCAN+rVV10. Its band edges are HSE06's, plus the shift that spin–orbit coupling gives the valence edge in r²SCAN. A superlattice of the two, relaxed in r²SCAN, lines them up. An alloy's conduction edge is the centre of its lowest unfolded valley. Its valence edge comes from the centre of its cell's three top levels, split again by the standard three-band formula, with its parents' calculated splitting under this strain and the cell's own strength of spin–orbit coupling.", "check_against_measurements": {"summary": "Against 14 measured junctions between families, the barrier for holes missed by 0.38 eV on average and by up to 0.75. Ten have germanium or its tin alloy as one side, six of them from one laboratory, and all ten steps came out too large in size. Only two join a III–V to a II–VI, and both came out about 0.2 eV too small. The other two, with silicon and copper chloride, came out 0.6 eV too small, and silicon-rich layers were left out of these rules after that was seen. Ten were measured on (001), where the offset depends on the interface's make-up, and all were calculated on (110). Barriers for electrons missed by 0.34 on average, their changes were no better than predicting none, and the gaps weren't scored.", "properties": {"barrier for holes": {"bar": "missed, with values 0.38 eV off on average against a bar of 0.34, though its error in a change is 0.17 where predicting no change has 0.49", "least_change_taken_as_resolved": "0.65 eV"}}, "failed": {"barrier for electrons": "an error in a change of 0.34 eV, against a bar of 0.17 and 0.33 for predicting no change"}}, "limits": "The atoms are at rest and the interfaces abrupt. Each layer is taken as coherent and uniform, whether or not it could be grown so. This method's gaps are mostly too small, by up to about 0.3 eV in cubic III–V compounds, 0.5 in cubic II–VI ones and 0.9 in ZnO, so it can close a narrow gap that is really open. Real interfaces between families mix and dope each other, which is left out. Against the centre of the top levels in cells of 256 atoms, in r²SCAN without spin–orbit coupling, an alloy's valence edge was mostly within 0.04 eV, but up to 0.12 too low in alloys of very unlike anions, whose highest, partly localised level lay up to 0.18 above it. The small cell also mixes the valleys, so the conduction edge can lie 0.3 eV above the cell's lowest level, and is then uncertain by about 0.1.", "definition": "A barrier is the step in energy that a carrier meets in passing from the first layer into the second, as the mean of the superlattice's two interfaces. For electrons it is the second layer's conduction edge less the first's, and for holes the first layer's valence edge less the second's.", "barriers_eV": {"HSE06": {"electrons": -0.047, "holes": -1.865}, "HSE06 with spin–orbit coupling": {"electrons": -0.047, "holes": -1.856}}, "alignment_as_calculated": "of type I, with both carriers in the second layer, though its smaller barrier is near enough to zero for the method's error to change the type", "first_layer": {"material": "Zn0.75Mg0.25S0.125Se0.875", "cell": "one special quasirandom structure of 32 atoms", "unstrained_a_by_Vegards_law_A": 5.684, "mean_strain_in_plane_percent": -0.6, "strain_along_growth_axis_percent": 0.52, "mean_tensile_stress_in_plane_GPa": -0.6, "mean_bond_lengths_A": {"Mg–S": 2.434, "Mg–Se": 2.533, "Zn–S": 2.359, "Zn–Se": 2.447}, "band_gap_eV": {"HSE06": 2.724, "HSE06 with spin–orbit coupling": 2.619}, "HSE06_valleys_above_conduction_edge_eV": {"Γ": [0.0], "X": [1.17, 1.19, 1.12], "L": [1.3, 1.31, 1.26, 1.27], "Δ": [1.31, 1.33, 1.27]}, "splitting_of_top_two_valence_bands_from_its_parents_under_this_strain_eV": 0.04, "small_cells_own_highest_level_above_the_valence_edge_eV": 0.0, "structure_before_relaxing": {"cell_A": [[7.99, 0.0, 0.0], [0.0, 11.3, 0.0], [0.0, 0.0, 8.067]], "symbols": ["Zn", "Se", "Zn", "Se", "Zn", "Se", "Mg", "S", "Zn", "Se", "Zn", "Se", "Zn", "Se", "Zn", "Se", "Zn", "S", "Zn", "Se", "Zn", "Se", "Mg", "Se", "Zn", "Se", "Zn", "Se", "Mg", "Se", "Mg", "Se"], "positions_A": [[0.0, 0.0, 1.008], [0.0, 1.412, 3.025], [1.998, 2.825, 3.025], [1.998, 4.238, 1.008], [0.0, 0.0, 5.042], [0.0, 1.412, 7.059], [1.998, 2.825, 7.059], [1.998, 4.238, 5.042], [0.0, 5.65, 1.008], [0.0, 7.062, 3.025], [1.998, 8.475, 3.025], [1.998, 9.888, 1.008], [0.0, 5.65, 5.042], [0.0, 7.062, 7.059], [1.998, 8.475, 7.059], [1.998, 9.888, 5.042], [3.995, 0.0, 1.008], [3.995, 1.412, 3.025], [5.993, 2.825, 3.025], [5.993, 4.238, 1.008], [3.995, 0.0, 5.042], [3.995, 1.412, 7.059], [5.993, 2.825, 7.059], [5.993, 4.238, 5.042], [3.995, 5.65, 1.008], [3.995, 7.062, 3.025], [5.993, 8.475, 3.025], [5.993, 9.888, 1.008], [3.995, 5.65, 5.042], [3.995, 7.062, 7.059], [5.993, 8.475, 7.059], [5.993, 9.888, 5.042]]}, "structure_after_relaxing": {"cell_A": [[7.99, 0.0, 0.0], [0.0, 11.3, 0.0], [0.0, 0.0, 8.08]], "symbols": ["Zn", "Se", "Zn", "Se", "Zn", "Se", "Mg", "S", "Zn", "Se", "Zn", "Se", "Zn", "Se", "Zn", "Se", "Zn", "S", "Zn", "Se", "Zn", "Se", "Mg", "Se", "Zn", "Se", "Zn", "Se", "Mg", "Se", "Mg", "Se"], "positions_A": [[0.025, 0.007, 1.049], [0.017, 1.431, 3.031], [2.042, 2.817, 3.073], [2.01, 4.231, 1.074], [0.011, -0.011, 5.005], [0.018, 1.303, 7.064], [1.994, 2.861, 6.991], [1.96, 4.205, 4.958], [0.023, 5.651, 1.05], [0.011, 7.071, 3.038], [1.984, 8.502, 3.021], [2.003, 9.896, 1.023], [0.077, 5.595, 4.997], [0.054, 6.981, 7.052], [1.983, 8.495, 7.077], [2.007, 9.883, 5.034], [3.968, 0.062, 1.115], [3.972, 1.443, 3.04], [5.94, 2.766, 3.029], [5.982, 4.268, 1.087], [3.979, 0.046, 4.946], [3.976, 1.305, 7.063], [5.994, 2.802, 7.094], [6.044, 4.214, 4.992], [3.975, 5.673, 1.056], [3.995, 7.134, 2.991], [6.014, 8.499, 3.028], [5.985, 9.966, 1.091], [3.935, 5.623, 5.016], [3.935, 7.039, 7.118], [5.993, 8.506, 7.092], [5.977, 9.936, 4.984]]}}, "second_layer": {"material": "Ge", "cell": "four atoms", "unstrained_a_by_Vegards_law_A": 5.65, "mean_strain_in_plane_percent": 0.0, "strain_along_growth_axis_percent": -0.0, "mean_tensile_stress_in_plane_GPa": -0.1, "mean_bond_lengths_A": {"Ge–Ge": 2.447}, "band_gap_eV": {"HSE06": 0.812, "HSE06 with spin–orbit coupling": 0.716}, "HSE06_valleys_above_conduction_edge_eV": {"L": [-0.0, -0.0, 0.0, 0.0], "Γ": [0.09], "Δ": [0.24, 0.24, 0.24], "X": [0.44, 0.44, 0.44]}, "r2SCAN_splitting_of_top_two_valence_bands_eV": 0.0, "structure_before_relaxing": {"cell_A": [[3.995, 0.0, 0.0], [0.0, 5.65, 0.0], [0.0, 0.0, 3.995]], "symbols": ["Ge", "Ge", "Ge", "Ge"], "positions_A": [[0.0, 0.0, 0.999], [0.0, 1.412, 2.996], [1.998, 2.825, 2.996], [1.998, 4.238, 0.999]]}, "structure_after_relaxing": {"cell_A": [[3.995, 0.0, 0.0], [0.0, 5.65, 0.0], [0.0, 0.0, 3.995]], "symbols": ["Ge", "Ge", "Ge", "Ge"], "positions_A": [[0.0, 0.0, 0.999], [0.0, 1.412, 2.996], [1.998, 2.825, 2.996], [1.998, 4.238, 0.999]]}}, "superlattice_before_relaxing": {"cell_A": [[7.99, 0.0, 0.0], [0.0, 11.3, 0.0], [0.0, 0.0, 32.14]], "symbols": ["Zn", "Se", "Zn", "Se", "Zn", "Se", "Mg", "S", "Zn", "Se", "Zn", "Se", "Zn", "Se", "Zn", "Se", "Zn", "S", "Zn", "Se", "Zn", "Se", "Mg", "Se", "Zn", "Se", "Zn", "Se", "Mg", "Se", "Mg", "Se", "Zn", "Se", "Zn", "Se", "Zn", "Se", "Mg", "S", "Zn", "Se", "Zn", "Se", "Zn", "Se", "Zn", "Se", "Zn", "S", "Zn", "Se", "Zn", "Se", "Mg", "Se", "Zn", "Se", "Zn", "Se", "Mg", "Se", "Mg", "Se", "Ge", "Ge", "Ge", "Ge", "Ge", "Ge", "Ge", "Ge", "Ge", "Ge", "Ge", "Ge", "Ge", "Ge", "Ge", "Ge", "Ge", "Ge", "Ge", "Ge", "Ge", "Ge", "Ge", "Ge", "Ge", "Ge", "Ge", "Ge", "Ge", "Ge", "Ge", "Ge", "Ge", "Ge", "Ge", "Ge", "Ge", "Ge", "Ge", "Ge", "Ge", "Ge", "Ge", "Ge", "Ge", "Ge", "Ge", "Ge", "Ge", "Ge", "Ge", "Ge", "Ge", "Ge", "Ge", "Ge", "Ge", "Ge", "Ge", "Ge", "Ge", "Ge", "Ge", "Ge"], "positions_A": [[0.025, 0.007, 1.049], [0.017, 1.431, 3.031], [2.042, 2.817, 3.073], [2.01, 4.231, 1.074], [0.011, 11.289, 5.005], [0.018, 1.303, 7.064], [1.994, 2.861, 6.991], [1.96, 4.205, 4.958], [0.023, 5.651, 1.05], [0.011, 7.071, 3.038], [1.984, 8.502, 3.021], [2.003, 9.896, 1.023], [0.077, 5.595, 4.997], [0.054, 6.981, 7.052], [1.983, 8.495, 7.077], [2.007, 9.883, 5.034], [3.968, 0.062, 1.115], [3.972, 1.443, 3.04], [5.94, 2.766, 3.029], [5.982, 4.268, 1.087], [3.979, 0.046, 4.946], [3.976, 1.305, 7.063], [5.994, 2.802, 7.094], [6.044, 4.214, 4.992], [3.975, 5.673, 1.056], [3.995, 7.134, 2.991], [6.014, 8.499, 3.028], [5.985, 9.966, 1.091], [3.935, 5.623, 5.016], [3.935, 7.039, 7.118], [5.993, 8.506, 7.092], [5.977, 9.936, 4.984], [0.025, 0.007, 9.129], [0.017, 1.431, 11.111], [2.042, 2.817, 11.153], [2.01, 4.231, 9.154], [0.011, 11.289, 13.085], [0.018, 1.303, 15.144], [1.994, 2.861, 15.071], [1.96, 4.205, 13.038], [0.023, 5.651, 9.13], [0.011, 7.071, 11.118], [1.984, 8.502, 11.101], [2.003, 9.896, 9.103], [0.077, 5.595, 13.077], [0.054, 6.981, 15.132], [1.983, 8.495, 15.157], [2.007, 9.883, 13.114], [3.968, 0.062, 9.195], [3.972, 1.443, 11.12], [5.94, 2.766, 11.108], [5.982, 4.268, 9.167], [3.979, 0.046, 13.026], [3.976, 1.305, 15.142], [5.994, 2.802, 15.174], [6.044, 4.214, 13.072], [3.975, 5.673, 9.136], [3.995, 7.134, 11.071], [6.014, 8.499, 11.108], [5.985, 9.966, 9.171], [3.935, 5.623, 13.096], [3.935, 7.039, 15.198], [5.993, 8.506, 15.171], [5.977, 9.936, 13.064], [7.99, 0.0, 17.159], [7.99, 1.412, 19.156], [1.998, 2.825, 19.156], [1.998, 4.238, 17.159], [7.99, 0.0, 21.154], [7.99, 1.412, 23.151], [1.998, 2.825, 23.151], [1.998, 4.238, 21.154], [7.99, 0.0, 25.149], [7.99, 1.412, 27.146], [1.998, 2.825, 27.146], [1.998, 4.238, 25.149], [7.99, 0.0, 29.144], [7.99, 1.412, 31.142], [1.998, 2.825, 31.142], [1.998, 4.238, 29.144], [7.99, 5.65, 17.159], [7.99, 7.062, 19.156], [1.998, 8.475, 19.156], [1.998, 9.888, 17.159], [7.99, 5.65, 21.154], [7.99, 7.062, 23.151], [1.998, 8.475, 23.151], [1.998, 9.888, 21.154], [7.99, 5.65, 25.149], [7.99, 7.062, 27.146], [1.998, 8.475, 27.146], [1.998, 9.888, 25.149], [7.99, 5.65, 29.144], [7.99, 7.062, 31.142], [1.998, 8.475, 31.142], [1.998, 9.888, 29.144], [3.995, 0.0, 17.159], [3.995, 1.412, 19.156], [5.993, 2.825, 19.156], [5.993, 4.238, 17.159], [3.995, 0.0, 21.154], [3.995, 1.412, 23.151], [5.993, 2.825, 23.151], [5.993, 4.238, 21.154], [3.995, 0.0, 25.149], [3.995, 1.412, 27.146], [5.993, 2.825, 27.146], [5.993, 4.238, 25.149], [3.995, 0.0, 29.144], [3.995, 1.412, 31.142], [5.993, 2.825, 31.142], [5.993, 4.238, 29.144], [3.995, 5.65, 17.159], [3.995, 7.062, 19.156], [5.993, 8.475, 19.156], [5.993, 9.888, 17.159], [3.995, 5.65, 21.154], [3.995, 7.062, 23.151], [5.993, 8.475, 23.151], [5.993, 9.888, 21.154], [3.995, 5.65, 25.149], [3.995, 7.062, 27.146], [5.993, 8.475, 27.146], [5.993, 9.888, 25.149], [3.995, 5.65, 29.144], [3.995, 7.062, 31.142], [5.993, 8.475, 31.142], [5.993, 9.888, 29.144]]}, "superlattice_after_relaxing": {"cell_A": [[7.99, 0.0, 0.0], [0.0, 11.3, 0.0], [0.0, 0.0, 32.14]], "symbols": ["Zn", "Se", "Zn", "Se", "Zn", "Se", "Mg", "S", "Zn", "Se", "Zn", "Se", "Zn", "Se", "Zn", "Se", "Zn", "S", "Zn", "Se", "Zn", "Se", "Mg", "Se", "Zn", "Se", "Zn", "Se", "Mg", "Se", "Mg", "Se", "Zn", "Se", "Zn", "Se", "Zn", "Se", "Mg", "S", "Zn", "Se", "Zn", "Se", "Zn", "Se", "Zn", "Se", "Zn", "S", "Zn", "Se", "Zn", "Se", "Mg", "Se", "Zn", "Se", "Zn", "Se", "Mg", "Se", "Mg", "Se", "Ge", "Ge", "Ge", "Ge", "Ge", "Ge", "Ge", "Ge", "Ge", "Ge", "Ge", "Ge", "Ge", "Ge", "Ge", "Ge", "Ge", "Ge", "Ge", "Ge", "Ge", "Ge", "Ge", "Ge", "Ge", "Ge", "Ge", "Ge", "Ge", "Ge", "Ge", "Ge", "Ge", "Ge", "Ge", "Ge", "Ge", "Ge", "Ge", "Ge", "Ge", "Ge", "Ge", "Ge", "Ge", "Ge", "Ge", "Ge", "Ge", "Ge", "Ge", "Ge", "Ge", "Ge", "Ge", "Ge", "Ge", "Ge", "Ge", "Ge", "Ge", "Ge", "Ge", "Ge"], "positions_A": [[0.007, -0.005, 0.95], [0.015, 1.258, 3.057], [2.037, 2.639, 3.059], [2.007, 4.132, 1.073], [0.014, 11.122, 5.021], [0.013, 1.151, 7.06], [1.984, 2.707, 6.967], [1.953, 4.045, 4.936], [0.003, 5.611, 0.977], [0.012, 6.907, 3.068], [1.984, 8.333, 3.006], [2.007, 9.835, 1.056], [0.076, 5.44, 5.014], [0.06, 6.827, 7.051], [1.994, 8.331, 7.049], [2.009, 9.721, 5.018], [3.991, 0.063, 1.052], [3.974, 1.289, 3.088], [5.944, 2.582, 3.01], [5.985, 4.124, 1.063], [3.976, -0.116, 4.965], [3.973, 1.165, 7.055], [5.996, 2.65, 7.034], [6.038, 4.071, 4.946], [3.994, 5.623, 0.936], [3.99, 6.963, 2.99], [6.01, 8.317, 2.987], [5.987, 9.835, 1.049], [3.921, 5.457, 5.004], [3.943, 6.876, 7.095], [6.0, 8.338, 7.025], [5.976, 9.778, 4.933], [0.02, -0.162, 9.106], [0.011, 1.259, 11.093], [2.038, 2.64, 11.09], [2.008, 4.075, 9.114], [0.019, 11.092, 13.054], [0.013, 1.165, 15.109], [1.982, 2.767, 15.042], [1.956, 4.026, 12.967], [0.019, 5.488, 9.109], [0.008, 6.903, 11.101], [1.984, 8.33, 11.047], [2.003, 9.733, 9.065], [0.077, 5.405, 13.05], [0.086, 6.862, 15.073], [1.978, 8.478, 15.215], [2.013, 9.708, 13.052], [3.971, -0.105, 9.155], [3.971, 1.277, 11.074], [5.935, 2.599, 11.04], [5.983, 4.103, 9.109], [3.972, -0.14, 12.956], [3.972, 1.182, 15.059], [5.996, 2.701, 15.115], [6.031, 4.054, 12.99], [3.978, 5.511, 9.108], [3.992, 6.955, 11.061], [6.009, 8.325, 11.039], [5.982, 9.79, 9.105], [3.915, 5.442, 13.086], [3.913, 6.924, 15.178], [6.009, 8.36, 15.086], [5.974, 9.771, 12.982], [7.986, 0.013, 17.331], [7.993, 1.62, 19.181], [1.999, 3.025, 19.195], [2.001, 4.299, 17.12], [7.989, 0.18, 21.171], [7.993, 1.591, 23.171], [1.999, 3.002, 23.198], [2.0, 4.41, 21.202], [7.994, 0.173, 25.162], [7.993, 1.581, 27.158], [2.0, 2.994, 27.193], [2.001, 4.411, 25.195], [7.994, 0.187, 29.158], [7.991, 1.481, 31.222], [2.002, 2.868, 31.07], [2.0, 4.433, 29.182], [8.001, 5.691, 17.309], [7.985, 7.27, 19.183], [1.999, 8.661, 19.214], [1.986, 9.923, 17.13], [7.987, 5.815, 21.164], [7.991, 7.235, 23.165], [1.999, 8.65, 23.19], [1.998, 10.072, 21.2], [7.993, 5.822, 25.165], [7.993, 7.233, 27.161], [2.0, 8.644, 27.185], [1.999, 10.06, 25.188], [7.992, 5.846, 29.169], [7.989, 7.121, 31.253], [2.001, 8.517, 31.079], [1.997, 10.071, 29.181], [3.994, 0.004, 17.292], [3.991, 1.61, 19.16], [5.991, 3.027, 19.182], [5.991, 4.322, 17.112], [3.998, 0.18, 21.164], [3.996, 1.59, 23.17], [5.995, 2.998, 23.198], [5.992, 4.4, 21.2], [3.996, 0.174, 25.169], [3.997, 1.579, 27.174], [5.995, 2.993, 27.189], [5.994, 4.41, 25.192], [3.997, 0.18, 29.182], [3.999, 1.476, 31.253], [5.992, 2.871, 31.062], [5.995, 4.433, 29.175], [3.986, 5.691, 17.35], [4.0, 7.268, 19.209], [5.991, 8.681, 19.214], [6.0, 9.927, 17.123], [3.999, 5.817, 21.181], [3.998, 7.238, 23.171], [5.995, 8.65, 23.2], [5.994, 10.068, 21.212], [3.997, 5.823, 25.163], [3.998, 7.235, 27.152], [5.995, 8.645, 27.187], [5.995, 10.063, 25.193], [3.997, 5.843, 29.149], [3.999, 7.12, 31.22], [5.992, 8.524, 31.077], [5.998, 10.074, 29.179]]}, "run_times": ["r²SCAN+rVV10 relaxation of a strained layer in VASP, 2 runs (4 to 32 atoms): 65 to 2,778 s each on 16 vCPUs (Intel Xeon).", "r²SCAN and HSE06 levels of a strained layer in VASP, 2 runs (4 to 32 atoms): 246 to 1,500 s each on 16 vCPUs (AMD EPYC, Intel Xeon).", "r²SCAN levels of a strained layer, without and with spin–orbit coupling, in VASP, 2 runs (4 to 32 atoms): 62 to 692 s each on 16 vCPUs (Intel Xeon).", "r²SCAN relaxation of the superlattice in VASP (128 atoms): 4,926 s on 60 vCPUs (Intel Xeon)."]}